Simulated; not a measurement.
{"formula": "NbIr", "space_group": "Pmma", "property": "surface energy and work function", "of": {"face": "(0 0 1)", "termination": "Nb, with 2 Ir at 0.62 Å beneath it as cut"}, "method": {"name": "r²SCAN on a slab", "program": "dft", "known_error": "In our r²SCAN tests, work functions were 0.2 eV too low on average and up to 0.7 (37 faces of 16 crystals), and five elements' mean surface energies within 21% of measurement; compounds' are untested."}, "notes": ["The surface stress is rough: in our test on one face of a metal, it went from 0.8 to 1.9 N/m with the mesh and the thickness.", "The cut breaks 30.5 Nb–Ir (2.82 to 2.85 Å), 10.2 Nb–Nb (2.91 Å) and 5.1 Ir–Ir (2.82 Å) bonds per nm², for the two new faces together.", "The slab is bare and stoichiometric. A learned potential (PET-OMat) chose its cut and starting positions, from which r²SCAN relaxed it. A reconstruction may have been missed, and no other thickness was tried.", "The values leave out spin–orbit coupling.", "The remaining notes are on the crystal's structure and ground state.", "A real form can lie above another if it is made at high pressure or temperature. DFT can also misrank two forms, as r²SCAN puts rutile above anatase, and hcp Co above bcc."], "structure": {"cell": {"a": 13.749, "b": 2.858, "c": 4.844}, "sites": [["Nb", "2e", 0.25, 0, 0.0463], ["Nb", "4i", 0.085, 0, 0.6704], ["Ir", "2f", 0.25, 0.5, 0.5363], ["Ir", "4j", 0.0825, 0.5, 0.1733]], "relaxed_in": "r²SCAN", "starting_structure": "a calculated one from the Materials Project", "slab": {"atoms": 36, "thickness_A": 14.5, "surface_cell": {"a": 2.86, "b": 13.75, "gamma": 90.0}}}, "values": {"surface_energy_J_per_m2": 2.47, "work_function_eV": 4.32, "tensile_surface_stress_averaged_over_directions_N_per_m": 2.4, "outer_atoms_move_out_from_slab_middle_A": {"Nb": -0.22}}, "ground_state": {"method": "r²SCAN", "program": "dft", "energy_above_hull_meV_per_atom": 8, "magnetic_order": "none"}, "notes_on_the_results": {"notes": ["Another cut of this face gives 2.54 J/m².", "The remaining notes are on the crystal's structure and ground state.", "The crystal lies 8 meV per atom above another structure of this formula, in space group Cmcm."]}, "run_times": {"this_property": ["The learned potential PET-OMat, first guess at the structure, which DFT may not use (12 atoms): 7 s on 4 vCPUs (AMD EPYC).", "The learned potential PET-OMat, screening and relaxations of candidate slabs, 3 runs (at most 112 atoms): from 43 s (1 face) to 2.8 min (14 faces) on 16 vCPUs (Intel Xeon), summing to 4.2 min.", "r²SCAN relaxation in a fixed cell, 4 runs (cell with vacuum): from 16 s (12 atoms, 104 k-points, 7 steps) to 62 s (36 atoms, 39 k-points, 7 steps) on 16 vCPUs (AMD EPYC), summing to 2.7 min.", "r²SCAN single point, 7 runs: from 14 s (12 atoms, 228 k-points, cell with vacuum) to 78 s (36 atoms, 76 k-points, cell with vacuum) on 16 vCPUs (AMD EPYC), summing to 4.1 min.", "Together these used 3.0 vCPU-hours.", "These runs were for 4 cuts of its faces together."]}}